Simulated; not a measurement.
{"formula": "Cs2GdErTe4", "space_group": "P-3m1", "property": "refractive index and optical absorption", "method": {"name": "r²SCAN+rVV10 by independent particles, moved to HSE06's gap, without excitons, local fields, phonons or spin–orbit coupling", "program": "our DFT code", "known_error": "We have no test on magnets or with 4f electrons held in the core, and in our tests on 54 other crystals with direct gaps over 1.2 eV, it missed the refractive index measured below the gap by 3% on average."}, "notes": ["Spin–orbit coupling, which is left out, may change the gap and this spectrum.", "Spin–orbit coupling, which is left out, may lower the onsets.", "The onsets share the error of HSE06's gap. In our tests on six semiconductors with 4f electrons in the core, HSE06's gap was narrower than the measured one, mostly an edge of absorption, by 0.35 eV on average and by up to 0.6.", "The remaining notes are on the crystal's structure and ground state.", "Er is calculated as trivalent, with its 4f electrons held in the core, so their moment and levels are left out. Its PAW file is pslibrary's, regenerated with an added f projector that was set by agreement with VASP.", "The gap in r²SCAN+rVV10 is typically 20 to 30% too narrow, by our tests.", "r²SCAN+rVV10 can choose the wrong magnetic order, or give one to a crystal that really has none."], "caution": "Some of these results are doubtful; see the notes after them.", "structure": {"cell": {"a": 4.496, "c": 17.688}, "sites": [["Cs", "2d", "1/3", "2/3", 0.2518], ["Gd", "1a", 0, 0, 0], ["Er", "1b", 0, 0, 0.5], ["Te", "2d", "1/3", "2/3", 0.594], ["Te", "2d", "1/3", "2/3", 0.9023]], "relaxed_in": "r²SCAN+rVV10", "starting_structure": "a calculated one from the Open Quantum Materials Database"}, "values": {"refractive_index_at_long_wavelengths": 2.49, "electronic_permittivity": 6.18, "refractive_index_at_589_nm": 2.8, "refractive_index_at_589_nm_by_polarisation": {"across c": 2.87, "along c": 2.65}, "birefringence_at_long_wavelengths": 0.107, "birefringence_at_589_nm": 0.233, "abbe_number": null, "onset_of_direct_absorption_at_1_per_μm_eV": 2.51, "onset_above_band_gap_eV": 0.56, "onset_of_direct_absorption_at_10_per_μm_eV": 2.8, "direct_absorption_at_589_nm_per_μm": 0.28, "efficiency_of_an_ideal_solar_cell_0.5_μm_thick_by_direct_absorption_percent": 12.7}, "ground_state": {"method": "r²SCAN+rVV10", "program": "our DFT code", "energy_above_hull_meV_per_atom": 0, "magnetic_order_without_the_4f_moments_of_Er": "antiferromagnetic"}, "notes_on_the_results": {"notes": ["Every transition is moved up by 0.36 eV, which makes the least direct gap 1.95 eV, as in HSE06. That is also its band gap.", "The transition across r²SCAN+rVV10's least direct gap is weak: its Kane energy 2|p|²/m is 0.14 eV, as a mean over polarisations (0.21 across c and 0.00 along c). That is summed over the 4 transitions within about 0.03 eV of the lowest. The first transition at that point whose mean Kane energy is 1 eV or more lies 0.79 eV higher.", "Direct absorption that is under 1 per μm, but can still matter in a thick piece, begins at the least direct gap of 1.95 eV.", "Some polarisation reaches 1 per μm at 2.27 eV, and at 2.68 eV all of them do, a spread of 0.41 eV. By axis, it is first reached at 2.44 eV across c and 2.68 eV along c.", "Up to 9 eV, the mean ε₂, smoothed by 0.1 eV, has peaks of 9.5 at 3.3 eV and 8.6 at 5.3 eV.", "Light of 589 nm lies above the direct gap, so the index there is the real part of a complex one, which we haven't tested and which can change fast with the wavelength. The mean index rises by 0.4054 from 656 to 486 nm, for an Abbe number of 4.4, which doesn't count, since the crystal absorbs at or near those wavelengths.", "Sunlight (AM1.5G) offers 15.7 mA/cm² above the band gap of 1.95 eV, of which a film 500 nm thick on a mirror, with no reflection at its front, absorbs 8.5. With only the radiative loss of a perfect absorber with that gap, a film's efficiency would be 12.7%.", "In a magnet one shift for all transitions is crude, and those within an ion's own shell, which colour many such crystals, are missing. If p, d or f levels of Te form a band edge, spin–orbit coupling mixes them, which can brighten a weak or forbidden transition, though not one that parity forbids, and can shrink the spread between polarisations. The 4f electrons of Er are held in the core, so every transition from or to them is missing, and the real crystal can absorb light below these onsets. r²SCAN+rVV10 misplaces the f levels of Gd, so the transitions from or to them are unreliable.", "The order of its spins splits polarisations that the given structure makes alike, so the spread of the onsets is unsure, and the birefringence may owe something to that order."]}, "run_times": {"this_property": ["Our DFT code, HSE06 single point with band energies (16 atoms, 18 k-points, bands at 8 k-points, spin-polarised): 7.6 min on 32 vCPUs (AMD EPYC).", "Our DFT code, PBEsol+U single point (16 atoms, 6 k-points, spin-polarised): 11 s on 4 vCPUs (AMD EPYC).", "Our DFT code, HSE06 single point (16 atoms, 18 k-points, spin-polarised): 3.0 min on 32 vCPUs (AMD EPYC).", "Our DFT code, r²SCAN+rVV10 single point with independent-particle optics (16 atoms, 150 k-points, 249 bands, k·p interpolation between the k-points, spin-polarised): 5.9 min on 16 vCPUs (Intel Xeon).", "Our DFT code, r²SCAN+rVV10 single point with independent-particle optics (16 atoms, 150 k-points, 1 k-point for the optics, 69 empty bands, spin-polarised): 2.0 min on 16 vCPUs (Intel Xeon).", "Together these used 7.8 vCPU-hours."]}}